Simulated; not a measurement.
{"formula": "Tl2BaBe2F8", "space_group": "R-3m", "property": "relaxed structure and formation energy", "method": {"name": "r²SCAN+rVV10", "program": "our DFT code", "known_error": "On layered crystals in our tests, it missed measured formation enthalpies by 0.08 eV per atom and volumes by 1.9% on average; but in 131 F-rich crystals, r²SCAN+rVV10, mostly without a U, made every volume smaller than the measured one, by 6% on average. Its competing phases and elements may have used any of our builds. Put on one zero, their energies agreed within 0.13 meV per atom in nine of ten, but about one magnetic run in fifty ended in another state."}, "notes": ["A learned potential took the relaxation's first steps, and DFT finished it. No distortion of lower symmetry was looked for, except any that an order of spins or orbitals brings, so the crystal may be unstable against one.", "The values with spin–orbit coupling rest on a further run, with no atom moved. All the others leave it out. In our tests on six compounds, our DFT code and VASP differed by 0.01 eV per atom on average in the coupling's effect on the formation energy.", "The hull is built from a list of measured and predicted phases of these elements, in the same method. Most of those were relaxed by a learned potential and then loosely by DFT, which in a few left the potential's cell as it was.", "Without spin–orbit coupling, which lowers free atoms of Tl, Pb, Bi and Po, the cohesive energy is too high.", "A label such as F1 counts that element's sites, in the structure's order.", "Our list of phases has no other structure of this formula, so none was compared.", "Without spin–orbit coupling, the gap in r²SCAN+rVV10 of a halide of Tl or Pb is typically about 10% too narrow.", "With spin–orbit coupling a gap in r²SCAN+rVV10 is usually too narrow, so it needn't be nearer the real one than the gap without."], "values": {"formation_energy_eV_per_atom": -3.261, "energy_above_hull_meV_per_atom": 6, "cohesive_energy_eV_per_atom": 4.94, "band_gap_eV": 5.43, "gap_is_direct": false, "least_direct_gap_eV": 5.49, "density_g_per_cm3": 6.2, "volume_Å3_per_atom": 14.75, "magnetic_order": "none", "formation_energy_with_spin_orbit_eV_per_atom": -3.23, "band_gap_with_spin_orbit_eV": 5.1, "least_direct_gap_with_spin_orbit_eV": 5.17, "dimensions_of_bonding": 3, "is_polar": false, "nearest_neighbours_Å": {"Be–F": 1.55, "Ba–F": 2.65, "Tl–F": 2.79}, "neighbours": {"Tl": "10 F (1 at 2.79, 6 at 2.88 and 3 at 2.99 Å)", "Ba": "12 F (6 at 2.65 and 6 at 3.18 Å)", "Be": "4 F (3 at 1.55 and 1 at 1.56 Å) [BeF₄ tetrahedron]", "F1": "1 Be at 1.56 Å, 1 Tl at 2.79 Å and 3 Ba at 3.18 Å", "F2": "1 Be at 1.55 Å, 1 Ba at 2.65 Å and 3 Tl (2 at 2.88 and 1 at 2.99 Å)"}, "shortest_distances_of_other_pairs_Å": {"Tl–Be": 3.45, "Ba–Be": 3.52, "Tl–Tl": 3.57}, "lowest_mixture_of_other_formulas": [{"formula": "Tl2BeF4", "space_group": "Pnma", "share_of_atoms": 0.538, "formation_energy_eV_per_atom": -2.654, "structure_is_from": "the Materials Project"}, {"formula": "BaBeF4", "space_group": "Pnma", "share_of_atoms": 0.462, "formation_energy_eV_per_atom": -3.983, "structure_is_from": "the Materials Project"}], "energy_above_that_mixture_meV_per_atom": 6}, "structure": {"cell": {"a": 5.505, "c": 21.916}, "sites": [["Tl", "6c", 0, 0, 0.2036], ["Ba", "3a", 0, 0, 0], ["Be", "6c", 0, 0, 0.4019], ["F", "6c", 0, 0, 0.3309], ["F", "18h", 0.1531, 0.8469, 0.5747]], "relaxed_in": "r²SCAN+rVV10", "before_relaxation": {"source": "a calculated one, made by putting other elements into a structure from the Materials Project or the Crystallography Open Database and relaxing it with the learned potential PET-OMat", "space_group": "R-3m", "cell": {"a": 5.698, "c": 22.624}, "sites": [["Tl", "6c", 0, 0, 0.2085], ["Ba", "3a", 0, 0, 0], ["Be", "6c", 0, 0, 0.3996], ["F", "6c", 0, 0, 0.3298], ["F", "18h", 0.1507, 0.8493, 0.5779]]}}, "notes_on_the_results": {"notes": ["Through its 10 F, Tl shares faces with 3 Tl and 4 Ba, edges with 3 Be, and corners with 6 Tl and 4 Be. Through its 12 F, Ba shares faces with 8 Tl, and edges with 6 Ba and 6 Be. Through its 4 F, Be shares edges with 3 Tl and 3 Ba, and corners with 4 Tl.", "The crystal's strongest bonds, judged by their lengths, formed layers before its relaxation, and now form a three-dimensional network. A bond that joins them, Tl–F, has shortened from 3.25 to 2.99 Å.", "The formation energy is relative to hcp Tl, bcc Ba, hcp Be and F₂ molecules.", "No moments survive from a start with parallel spins.", "The band gap is indirect, from a point near k = (0.13, 0.33, 0.87) to a point near k = (0.33, 0.34, 0.19). At their nearest, the two edges' k-points lie 0.28 Å⁻¹ apart. The least direct gap lies at a point near k = (0.29, 0.33, 0.93). Here k is in the reciprocal axes of the conventional cell."]}, "run_times": {"relaxation_and_ground_state": ["The learned potential PET-MAD, first guess at the structure, which DFT may not use (13 atoms): 19 s on 4 vCPUs (AMD EPYC).", "Our DFT code, r²SCAN+rVV10 single point, 2 runs (13 atoms): 6 s (49 k-points, spin-polarised) and 8 s (36 k-points) on 4 vCPUs (Intel Xeon).", "Our DFT code, r²SCAN+rVV10 relaxation (13 atoms, 49 k-points, 7 steps): 17 s on 4 vCPUs (Intel Xeon).", "Our DFT code, r²SCAN+rVV10 relaxation (13 atoms, 196 k-points, 2 steps): 4 s on 16 vCPUs (AMD EPYC).", "Our DFT code, r²SCAN+rVV10 single point with band energies, 4 runs (13 atoms, 4×4×4 k-mesh): from 9 s (bands at 15 k-points) to 16 s (bands at 52 k-points) on 4 vCPUs (Intel Xeon), summing to 45 s.", "Our DFT code, r²SCAN+rVV10+SOC single point with band energies, 2 runs (13 atoms, 36 k-points): 5 s (bands at 12 k-points) and 21 s (with a search for the band edges over many further k-points) on 16 vCPUs.", "Together these used 14 vCPU-minutes."]}}